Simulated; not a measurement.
{"subject": "Segregation of Ta to the coincidence interface of Rh(111) with N-terminated TiN(111)", "series": ["Guests at the coincidence interface of Rh(111) with N-terminated TiN(111), in which the guest changes", "Ta at the interfaces of Rh (fcc), in which the other material or the faces that meet changes"], "method": "Plane-wave PAW r²SCAN, at a cutoff of 510 eV, with no spin–orbit coupling, zero-point energy or entropy. The periodic cell has 187 sites and one guest for every 1.00 nm² of the interface, 10.7 Å from its images. Its size is fixed, and its second interface, whose atoms are held, is 12.7 Å away across the Rh. The learned potential PET-MAD proposed forms at the interface from 27 starts. r²SCAN relaxed 7 of those forms, mostly the likeliest to be lowest. The perfect crystal, in a cell of 108 sites, was searched likewise. The starts had the guest both on sites and in holes, and an atom that it replaces goes to the perfect crystal. A guest beside a vacancy wasn't tried, and a large one may lie lower there. Nor was it tried on the sites of the TiN or inside that, where it may lie lower. Relaxations ran to 0.015 eV/Å, looser than the program's default, on 4 k-points with a Gaussian smearing of 0.25 eV. Each energy is a single point on 25 k-points, at a smearing of 0.15 eV, with a search for lower electronic states, extrapolated to no smearing. In those the program solves a few k-points and interpolates to the rest, which isn't its default, and the search's trials take a coarser mesh. The other cells' meshes are about as dense. The other methods are such single points on r²SCAN's lowest structures, scaled to their own volume of Rh: PBEsol (480 eV, lengths × 0.9943) and RPBE (480 eV, lengths × 1.0142). Neighbours are an element's atoms up to 1.25 times as far as its nearest. A segregation energy is a form's energy less that of the guest's lowest form in the perfect crystal, so a negative one means that the interface binds it. Whether the guest would dissolve or precipitate isn't tested.", "known_errors": "In our tests on 6 cases at interfaces, twice the area moved the lowest segregation energy by 0.04 eV on average (8% of the mean size, and at most 0.11 eV), and the change in the work of separation by 0.07 eV on average (8% of the mean size, and at most 0.18 eV). Harder searches on other potentials found a form over 0.05 eV lower, in the bulk or at the interface, in none of 20 random cases, and on the faces in 4 of 20. None of those tests had a compound wire or SiO2. ", "lab_check": "Too few measurements could be compared to pass or fail our segregation energies at interfaces. Against the only one, a loosely measured enthalpy at Al's interface with Al₂O₃, r²SCAN bound the guest too weakly, by 57% of the measured size.", "clean_interface": {"method": "r²SCAN", "surface_cells_of_wire_and_partner": [16, 13], "angle_between_their_shortest_lattice_vectors_deg": 13.9, "wire_strain_percent": 0, "partner_principal_strains_percent": [-0.4, -0.4], "wire_thickness_A": 12.7, "partner_thickness_A": 8.9, "wire_atoms_in_a_full_layer": 16, "wire_atoms_added_at_the_interface": 0, "wires_outer_layers": [{"atoms": 16, "spacing_from_the_partners_first_layer_A": 1.83}], "pairs_across_the_interface": {"Rh-N": {"shortest_A": 1.98, "within_2.56_A": {"pairs_per_nm2": 19.0, "mean_A": 2.12}}, "Rh-Ti": {"shortest_A": 2.86, "within_3.62_A": {"pairs_per_nm2": 33.0, "mean_A": 3.22}}}, "work_of_separation_J_m2": 2.13, "work_of_parting_one_layer_within_the_wire_J_m2": 4.41, "found_by": "learned potentials' searches over translations and the number of the wire's atoms, with the lowest forms relaxed in r²SCAN. The orientation and termination were chosen, and the interface was kept sharp."}, "in_the_perfect_crystal": [{"form": "in place of Rh", "r²SCAN": {"site_without_the_guest": {"neighbours": "12 Rh at a mean 2.69 Å", "Voronoi_volume_A3": 13.7}, "guest_to_neighbours_A": {"Rh": [2.69, 2.69, 2.69, 2.69, 2.69, 2.69, 2.69, 2.69, 2.69, 2.69, 2.69, 2.69]}, "guest_Voronoi_volume_A3": 13.7, "largest_move_of_the_host_A": 0.03, "guest_Bader_charge_e": 1.62, "guest_Hirshfeld_moment_muB": 0.0}, "PBEsol": {"guest_Hirshfeld_moment_muB": 0.0}, "RPBE": {"guest_Hirshfeld_moment_muB": 0.0}}], "at_the_interface": [{"form": "in place of Rh, 0.9 Å from the plane", "such_places_per_nm2": 3.0, "r²SCAN": {"site_without_the_guest": {"neighbours": "1 N at a mean 2.14 Å and 9 Rh at a mean 2.68 Å", "Voronoi_volume_A3": 13.0}, "guest_off_that_site_A": 0.5, "guest_to_neighbours_A": {"N": [2.09, 2.21, 2.23], "Rh": [2.62, 2.67, 2.69, 2.7, 2.79, 2.82, 2.93, 2.93, 2.99]}, "guest_Voronoi_volume_A3": 12.3, "largest_move_of_the_host_A": 0.25, "guest_Bader_charge_e": 1.94, "guest_Hirshfeld_moment_muB": 0.0, "segregation_energy_eV": -0.96}, "PBEsol": {"guest_Hirshfeld_moment_muB": 0.0}, "RPBE": {"guest_Hirshfeld_moment_muB": 0.0}}, {"form": "in place of Rh, 0.9 Å from the plane", "such_places_per_nm2": 3.0, "r²SCAN": {"site_without_the_guest": {"neighbours": "1 N at a mean 2.13 Å, 9 Rh at a mean 2.69 Å and 1 Ti at a mean 2.86 Å", "Voronoi_volume_A3": 12.9}, "guest_off_that_site_A": 0.35, "guest_to_neighbours_A": {"N": [2.11, 2.23, 2.31], "Rh": [2.59, 2.64, 2.65, 2.7, 2.78, 2.81, 2.87, 2.89, 2.9], "Ti": [2.77]}, "guest_Voronoi_volume_A3": 12.3, "largest_move_of_the_host_A": 0.21, "guest_Bader_charge_e": 1.93, "guest_Hirshfeld_moment_muB": 0.0, "segregation_energy_eV": -0.66}}, {"form": "in place of Rh, 0.9 Å from the plane (the tightest site)", "such_places_per_nm2": 3.0, "r²SCAN": {"site_without_the_guest": {"neighbours": "2 N at a mean 2.25 Å, 9 Rh at a mean 2.70 Å and 1 Ti at a mean 2.87 Å", "Voronoi_volume_A3": 12.8}, "guest_to_neighbours_A": {"N": [2.12, 2.14], "Rh": [2.59, 2.61, 2.68, 2.71, 2.71, 2.77, 2.8, 2.85, 2.86]}, "guest_Voronoi_volume_A3": 12.6, "largest_move_of_the_host_A": 0.17, "guest_Bader_charge_e": 1.88, "guest_Hirshfeld_moment_muB": 0.0, "segregation_energy_eV": -0.62}}, {"form": "in place of Rh, 3.1 Å from the plane", "such_places_per_nm2": 1.0, "r²SCAN": {"site_without_the_guest": {"neighbours": "12 Rh at a mean 2.68 Å", "Voronoi_volume_A3": 13.6}, "guest_to_neighbours_A": {"Rh": [2.65, 2.65, 2.65, 2.65, 2.66, 2.66, 2.7, 2.7, 2.7, 2.74, 2.74, 2.74]}, "guest_Voronoi_volume_A3": 13.7, "largest_move_of_the_host_A": 0.04, "guest_Bader_charge_e": 1.65, "guest_Hirshfeld_moment_muB": 0.0, "segregation_energy_eV": -0.33}}, {"form": "in place of Rh, 3.1 Å from the plane", "such_places_per_nm2": 3.0, "r²SCAN": {"site_without_the_guest": {"neighbours": "12 Rh at a mean 2.68 Å", "Voronoi_volume_A3": 13.7}, "guest_to_neighbours_A": {"Rh": [2.63, 2.63, 2.65, 2.67, 2.67, 2.69, 2.69, 2.7, 2.71, 2.73, 2.73, 2.73]}, "guest_Voronoi_volume_A3": 13.7, "largest_move_of_the_host_A": 0.11, "guest_Bader_charge_e": 1.64, "guest_Hirshfeld_moment_muB": 0.0, "segregation_energy_eV": -0.19}}, {"form": "in place of Rh, 1.0 Å from the plane", "such_places_per_nm2": 1.0, "r²SCAN": {"site_without_the_guest": {"neighbours": "1 N at a mean 1.98 Å and 9 Rh at a mean 2.68 Å", "Voronoi_volume_A3": 12.9}, "guest_to_neighbours_A": {"N": [1.98], "Rh": [2.65, 2.66, 2.66, 2.68, 2.68, 2.68, 2.7, 2.7, 2.7]}, "guest_Voronoi_volume_A3": 12.9, "largest_move_of_the_host_A": 0.04, "guest_Bader_charge_e": 1.78, "guest_Hirshfeld_moment_muB": 0.0, "segregation_energy_eV": -0.14}}, {"form": "in place of Rh, 3.1 Å from the plane (the roomiest site)", "such_places_per_nm2": 3.0, "r²SCAN": {"site_without_the_guest": {"neighbours": "12 Rh at a mean 2.69 Å", "Voronoi_volume_A3": 13.8}, "guest_to_neighbours_A": {"Rh": [2.63, 2.65, 2.66, 2.67, 2.68, 2.68, 2.69, 2.71, 2.71, 2.72, 2.72, 2.74]}, "guest_Voronoi_volume_A3": 13.7, "largest_move_of_the_host_A": 0.08, "guest_Bader_charge_e": 1.63, "guest_Hirshfeld_moment_muB": 0.0, "segregation_energy_eV": -0.11}}], "lowest_form": {"segregation_energy_eV": {"r²SCAN": -0.96, "PBEsol": -1.2, "RPBE": -0.93}, "agreement": "The methods agree on the sign. In r²SCAN, PBEsol and RPBE the interface binds the guest. They span 0.27 eV, or 22% of the largest."}, "cohesion": {"method": "The cell is parted between its two materials by 13 Å of vacuum, with a dipole correction, and relaxed. The change in the work of separation is the guest's energy on the faces less that in its lowest form at the interface (Rice and Wang's measure), so a positive one strengthens it and a negative one embrittles it. This is ideal brittle parting, with no plasticity, and it matters only as far as the guest gathers there. r²SCAN relaxed 5 of the potential's forms on the faces. The two materials stay joined at the cell's second interface.", "lab_check": "This sort missed its lab check, of the sign of a guest's effect on adhesion. With the guest in the lowest form that counted on either face, r²SCAN (in some cases r²SCAN+rVV10) had the right sign in 12 of 13 cases where it lowers a measured adhesion, and in 6 of 11 where it raises one (3 of 11 before we found values on oxides' faces unsound, and stopped counting them). With the guest kept on the wire's face those were 9 of 13 and 9 of 11. Most of the measurements are loose, and a bare face can be far more reactive than a real one.", "doubts": ["Some of these results are doubtful; see the notes after them."], "with_the_guest_on_the_face_of_the_wire": {"form": "in place of Rh, 2.1 Å beneath the outermost plane of the face of Rh", "r²SCAN": {"site_without_the_guest": {"neighbours": "12 Rh at a mean 2.68 Å", "Voronoi_volume_A3": 13.5}, "guest_to_neighbours_A": {"Rh": [2.62, 2.62, 2.62, 2.67, 2.68, 2.68, 2.68, 2.68, 2.68, 2.75, 2.75, 2.75]}, "guest_Voronoi_volume_A3": 13.6, "largest_move_of_the_host_A": 0.05, "guest_Bader_charge_e": 1.66, "guest_Hirshfeld_moment_muB": 0.02, "change_in_work_function_eV": -0.05, "segregation_energy_eV": -0.33}, "PBEsol": {"guest_Hirshfeld_moment_muB": 0.0}, "RPBE": {"guest_Hirshfeld_moment_muB": 0.0}, "change_in_work_of_separation_eV_per_guest": {"r²SCAN": 0.62, "PBEsol": 0.9, "RPBE": 0.63}, "at_this_coverage": {"r²SCAN": {"J_m2": 0.1, "percent_of_the_clean_work": 4.7}}, "agreement": "The methods agree on the sign. In r²SCAN, PBEsol and RPBE it raises the work of separation of the interface. They span 0.28 eV, or 31% of the largest."}, "with_the_guest_on_the_face_of_the_other_material": {"form": "added, 1.1 Å beyond the outermost plane of the face of TiN", "r²SCAN": {"guest_to_neighbours_A": {"N": [1.86, 1.86, 1.86]}, "largest_move_of_the_host_A": 0.32, "guest_Bader_charge_e": 2.22, "guest_Hirshfeld_moment_muB": 0.0, "change_in_work_function_eV": -2.57, "segregation_energy_eV": 0.07}, "PBEsol": {"guest_Hirshfeld_moment_muB": 0.0}, "RPBE": {"guest_Hirshfeld_moment_muB": 0.1}, "change_in_work_of_separation_eV_per_guest": {"r²SCAN": 1.02, "PBEsol": 0.42, "RPBE": 0.99}, "at_this_coverage": {"r²SCAN": {"J_m2": 0.16, "percent_of_the_clean_work": 7.7}}, "agreement": "The methods agree on the sign. In r²SCAN, PBEsol and RPBE it raises the work of this parting, which isn't the easiest. They span 0.60 eV, or 59% of the largest."}, "notes_on_the_results": {"doubts": ["In r²SCAN, on the faces, the cell without the guest is magnetic, which may be an artefact."]}}, "structure": {"about": "The lowest form at the interface, relaxed in r²SCAN, in Å, from the guest outwards. The interface is normal to z.", "cell": [[10.749, 0.0, 0.0], [-5.375, 9.309, 0.0], [-5.375, 3.103, 21.653]], "atoms": "Ta 0.00 0.00 0.00; N -1.48 0.41 1.42; N 0.58 -1.60 1.42; N 1.31 1.17 1.37; Rh 1.18 -2.30 -0.44; Rh 1.34 2.27 -0.42; Rh 2.66 -0.04 -0.40; Rh -2.68 0.15 -0.31; Rh -1.55 -2.28 -0.39; Rh -1.32 2.47 -0.37; Rh -0.14 -1.47 -2.53; Rh 1.24 0.79 -2.53; Rh -1.42 0.85 -2.49; Ti -1.08 -1.25 2.52; Ti -0.28 1.72 2.50; Ti 1.89 -0.47 2.45; N -2.29 -2.40 1.51; N -0.68 3.36 1.43; N 0.19 -0.01 3.77; N 3.49 -0.98 1.38; Rh 2.58 -1.52 -2.59; Rh -2.81 -1.47 -2.55; Rh -0.06 3.18 -2.55; Ti -3.14 0.89 2.46; Ti 1.02 -3.31 2.42; Ti 2.60 2.39 2.39; Rh 3.93 -2.25 -0.38; N -4.38 -0.26 1.43; Rh -0.11 -4.60 -0.42; Rh 4.01 2.32 -0.41; N -3.58 2.57 1.53; N -2.72 -0.73 3.79; N -1.89 2.14 3.77; Rh -4.04 2.44 -0.40; Rh 1.23 -3.82 -2.58; Rh 3.96 0.82 -2.57; N -0.63 -2.88 3.80; N 1.01 2.85 3.75; Rh 2.61 3.13 -2.57; Rh -1.45 -3.82 -2.57; N 2.26 -2.15 3.76; N 2.24 4.08 1.51; Rh -4.10 0.86 -2.55; N 2.66 -3.83 1.50; N 3.08 0.70 3.77; Rh -2.76 3.18 -2.57; Rh 1.22 -0.71 -4.74; Rh -0.12 1.61 -4.73; Rh -1.46 -0.70 -4.74; Ti -3.96 -1.94 2.46; Ti -2.35 3.80 2.41; Ti -1.89 -4.07 2.43; Ti 0.56 4.55 2.46; Ti -1.45 0.47 4.99; Rh 2.60 -4.54 -0.38; Ti 0.63 -1.65 4.98; Ti 1.42 1.18 4.97; Ti 3.91 -2.62 2.46; Ti 4.73 0.23 2.44; Rh 5.39 0.05 -0.36; Rh -0.13 -3.04 -4.77; Rh 2.57 1.62 -4.78; Rh -2.81 1.62 -4.76; Ti -2.29 -2.39 4.99; Ti -0.64 3.32 4.97; Rh 3.94 -3.81 -2.56; Rh 5.28 -1.48 -2.57; Ti 3.51 -0.98 5.00; Rh 3.91 -0.71 -4.75; Rh 2.56 -3.04 -4.75; N -4.78 1.41 3.78; Rh 1.22 3.94 -4.74; Rh -2.81 -3.03 -4.74; N -3.54 -3.59 3.79; Rh -4.15 -0.70 -4.74; Rh -1.46 3.94 -4.76; N -1.05 5.01 3.77; N -1.04 -1.21 6.18; N -0.21 1.65 6.19; N 1.86 -0.49 6.19; N 5.57 -3.11 1.37; Ti -5.22 3.09 2.43; N 5.15 -1.45 3.78; Ti -3.51 2.59 4.98; Ti -4.36 -0.27 5.01; Rh -5.47 3.17 -2.58; Ti 2.69 -3.84 4.97; N -6.47 1.90 1.52; Rh -0.14 0.07 -6.93; N -3.95 4.30 3.79; N -3.10 0.94 6.19; Rh 6.59 -2.31 -0.37; Rh 5.32 -4.61 -0.33; N 1.03 -3.36 6.15; N 2.68 2.36 6.17; Rh 2.54 0.07 -6.95; Rh 1.21 -2.26 -6.95; Rh -4.14 3.94 -4.76; Rh 1.21 2.41 -6.94; Rh -5.50 1.62 -4.76; Rh -1.49 -2.25 -6.95; Rh -1.48 2.40 -6.94; Rh -2.83 0.07 -6.95; Ti 0.21 -0.03 7.50; N -5.59 4.78 1.55; N -2.28 3.80 6.18; N -3.94 -1.93 6.22; N 0.61 4.51 6.19; Rh 5.26 -3.03 -4.75; N 3.93 -2.64 6.22; Ti -2.66 -0.70 7.51; Ti -1.84 2.13 7.50; Rh 6.63 -3.82 -2.55; Ti -0.58 -2.88 7.51; Ti 1.05 2.83 7.50; Ti 5.57 -3.11 5.01; Ti 3.07 0.68 7.51; Ti 2.31 -2.22 7.55; Rh 3.89 -2.25 -6.95; Rh 3.89 2.40 -6.95; Rh -0.14 -4.58 -6.95; Ti -6.44 1.88 4.97; Rh -4.17 2.40 -6.94; N -6.85 3.56 3.79; N -5.18 3.08 6.15; N -6.00 0.21 6.21; N 0.66 -1.70 8.44; Rh 5.23 0.07 -6.95; N -1.42 0.45 8.57; Rh 2.55 -4.58 -6.96; N 1.46 1.18 8.57; Ti -5.59 4.77 4.97; N -2.21 -2.38 8.44; Ti -3.46 -3.57 7.55; Ti -0.98 4.95 7.51; Ti -4.79 1.42 7.55; N -0.61 3.31 8.57; Rh -6.84 3.95 -4.76; Rh 1.18 0.87 -9.12; Rh -0.13 -1.46 -9.12; Rh 7.97 -4.69 -0.38; Rh -1.50 0.85 -9.12; N 3.47 -0.99 8.56; Ti -3.91 4.24 7.51; N -3.51 2.58 8.44; Ti -5.57 -1.46 7.65; N -4.30 -0.22 8.56; Rh 2.55 -1.47 -9.15; Rh -0.17 3.18 -9.12; Rh -2.84 -1.46 -9.14; Rh 5.24 -4.57 -6.95; Rh 6.58 -2.25 -6.95; Rh 3.85 0.87 -9.14; Rh 1.21 -3.82 -9.15; Rh 2.50 3.22 -9.12; Rh -1.50 -3.76 -9.15; Rh -2.87 3.15 -9.13; Rh -4.21 0.83 -9.14; Rh -0.26 0.10 10.32; N -2.67 5.40 8.44; Rh 2.55 0.13 10.27; Rh 5.21 -1.47 -9.12; Rh 1.08 -2.17 10.35; Rh 3.87 -3.81 -9.14; Rh 1.18 2.36 10.32; Ti -8.52 4.04 4.97; Rh -2.87 0.03 10.27; Rh -1.49 2.48 10.32; Rh -1.61 -2.30 10.35; N 5.63 -3.17 8.56; Ti -6.83 3.57 7.51; N -6.45 1.91 8.44; N -7.24 5.23 6.15; N -5.57 4.75 8.39; Rh -5.57 3.17 -9.13; Rh 3.79 -2.13 10.34; Rh -0.25 4.77 10.27; Rh -4.13 2.46 10.35; Rh -4.29 -2.33 10.34; Rh 7.92 -4.57 -6.94; Rh -5.45 0.09 10.34; Rh -2.90 4.84 10.35; Rh 6.54 -3.77 -9.14; Rh -6.82 2.39 10.35; N -8.47 4.05 8.44; Rh -5.57 4.75 10.37; Rh -8.27 4.65 10.35"}, "run_times": ["relaxations with the learned potential PET-MAD, which propose the guest's sites, 3 runs (108 to 187 atoms): 176 to 244 s each on 16 vCPUs (AMD EPYC, Intel Xeon).", "r²SCAN relaxation, 4 runs (108 to 109 atoms): 135 to 762 s each on 8 vCPUs (AMD EPYC, Intel Xeon).", "r²SCAN single point, with a search for lower electronic states, in the DFT code, 3 runs (108 to 187 atoms): 35 to 181 s each on one H200.", "r²SCAN single point, with a search for lower electronic states, in the DFT code, 6 runs (108 to 187 atoms): 391 to 2,408 s each on 16 vCPUs (AMD EPYC, Intel Xeon).", "PBEsol stresses of the perfect crystal, for its lattice, in the DFT code (1 atoms): 6 s on 16 vCPUs (AMD EPYC).", "PBEsol single point, with a search for lower electronic states, in the DFT code (108 atoms): 143 s on 16 vCPUs (Intel Xeon).", "PBEsol single point, with a search for lower electronic states, in the DFT code, 5 runs (108 to 188 atoms): 25 to 60 s each on one H100.", "RPBE stresses of the perfect crystal, for its lattice, in the DFT code (1 atoms): 5 s on 16 vCPUs (AMD EPYC).", "RPBE single point, with a search for lower electronic states, in the DFT code (108 atoms): 730 s on 16 vCPUs (Intel Xeon).", "RPBE single point, with a search for lower electronic states, in the DFT code, 3 runs (108 to 187 atoms): 24 to 78 s each on one H200.", "r²SCAN relaxation, 2 runs (187 atoms): 14 to 25 s each on one H200.", "r²SCAN relaxation, 8 runs (187 atoms): 282 to 596 s each on 16 vCPUs (AMD EPYC, AMD EPYC 9755, Intel Xeon).", "r²SCAN single point, with a search for lower electronic states, in the DFT code, in which at least one calculation stopped for want of memory, 2 runs: 83 to 89 s each on 16 vCPUs (AMD EPYC).", "r²SCAN single point, with a search for lower electronic states, in the DFT code, 2 runs (187 atoms): 1,281 to 4,422 s each on 32 vCPUs (AMD EPYC, Intel Xeon).", "PBEsol single point, with a search for lower electronic states, in the DFT code, 2 runs (187 atoms): 34 to 75 s each on one H200.", "RPBE single point, with a search for lower electronic states, in the DFT code, 4 runs (187 to 188 atoms): 43 to 65 s each on one H100.", "r²SCAN relaxation, 7 runs (187 to 188 atoms): 19 to 26 s each on one H100.", "r²SCAN single point, with a search for lower electronic states, in the DFT code, 3 runs (187 to 188 atoms): 76 to 185 s each on one H100."]}